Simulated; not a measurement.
{"formula": "Sr4CrMoO8", "space_group": "C2/m", "property": "magnetic ordering temperature, exchange couplings and magnons", "method": {"name": "r²SCAN linear response, with a classical Monte Carlo", "program": "The DFT code and UppASD 6.0.2", "known_error": "On insulators it came within a fifth of the measured ordering temperature for 10 of 16 in our first test, but within a quarter for only 3 of 11 in a second, where it gave 0.5 to 5 times the measured one."}, "notes": ["The spins are turned slightly, with all the electrons free to relax, and the energy is mapped on E = −Σ J e·e over pairs of unit vectors, so a positive J favours parallel spins.", "The response is on a k-mesh of 80 points, with 292 empty bands and a smearing of 0.05 eV.", "Moments on 4d and 5d elements, here Mo, often shrink when they're turned far, which this model leaves out. Of the insulators on which we first tested this response against measurement, only one had such spins.", "The response leaves out the U with which the crystal was relaxed.", "The Curie–Weiss temperature is much rougher than an ordering temperature, and can have the wrong sign where couplings compete.", "A coupling's neighbours are the number of such pairs that an atom of its first site has, on average.", "For Cr, Mn, Fe and Ni, r²SCAN's couplings are about 1.1 to 1.7 times too strong (judging by Alaei et al., arXiv:2504.15764). Classical spins order too low, which partly hides that in the temperature.", "The remaining notes are on the crystal's structure and ground state.", "The gap in r²SCAN+U may be too narrow, but a U on Mo or W can also open a gap in a crystal that is really a metal.", "r²SCAN+U can choose the wrong magnetic order, or give one to a crystal that really has none."], "caution": "Some of these results are doubtful; see the notes after them.", "values": {"neel_temperature_K": 126, "mean_field_temperature_K": 292, "curie_weiss_temperature_K": -179, "model_keeps_the_order": true, "magnon_bandwidth_meV": 127, "fastest_magnon_speed_km_per_s": 37, "mean_spins_with_what_they_induce_μB": {"Cr": 2.79, "Mo": 0.97}, "chief_couplings": [{"pair": "Cr–Mo", "distance_Å": 3.83, "neighbours": 2, "spins": "parallel", "J_meV": 6.3}, {"pair": "Cr–Mo", "distance_Å": 3.92, "neighbours": 2, "spins": "opposed", "J_meV": -22.8}, {"pair": "Cr–Cr", "distance_Å": 5.48, "neighbours": 4, "spins": "opposed", "J_meV": -7.4}, {"pair": "Mo–Mo", "distance_Å": 6.93, "neighbours": 4, "spins": "half opposed", "J_meV": -0.18}]}, "structure": {"cell": {"a": 5.483, "b": 12.734, "c": 5.48, "beta": 91.37}, "sites": [["Sr", "4g", 0, 0.3512, 0], ["Sr", "4h", 0, 0.1462, 0.5], ["Cr", "2a", 0, 0, 0], ["Mo", "2d", 0, 0.5, 0.5], ["O", "4g", 0, 0.1596, 0], ["O", "4h", 0, 0.3394, 0.5], ["O", "4i", 0.247, 0, 0.7503], ["O", "4i", 0.255, 0, 0.2534]], "relaxed_in": "r²SCAN+U (U = 1 eV on Cr and 2.7 eV on Mo)", "starting_structure": "a guess, made by putting other elements into another crystal's structure, and relaxing or resizing it with learned potentials"}, "ground_state": {"method": "r²SCAN+U", "program": "dft", "energy_above_hull_meV_per_atom": 0, "magnetic_order": "antiferromagnetic"}, "notes_on_the_results": {"notes": ["In this calculation it is an insulator.", "All of one atom's couplings add up to: Cr +88.8, Mo +58.1 meV. In such a sum each counts as positive where it favours this order. The model fades them out between 7 and 14 Å, and each sum is of the faded ones, though the chief couplings are given whole. In the model, parallel spins lie 60 meV per spin above this order, with the structure held.", "In the model this order is stable against every small turn, so no spiral, canting or other order lies lower.", "In one direction its order has next to no stiffness, since its layers or chains are hardly coupled or since couplings cancel, and a lone layer or chain of such spins never quite orders. So the Monte Carlo's figure is only an estimate: the temperature at which the order spreads across the finite sample that was simulated, or across one of its layers. Whether and where the real crystal orders would depend on its anisotropy and on quantum fluctuations, which are left out.", "The magnons are from linear spin-wave theory without anisotropy. The long waves' speed in the slowest direction couldn't be settled.", "With the same couplings, quantum spins that all had one S would have mean-field and Curie–Weiss temperatures (S + 1)/S times as large as these classical ones. But the model's moments differ in size, and if the real spins do too, no such factor holds."]}, "run_times": {"this_property": ["r²SCAN single point (28 atoms, 45 k-points, spin-polarised, light settings): 24 s on 16 vCPUs (AMD EPYC).", "r²SCAN single point with exchange couplings (28 atoms, 80 k-points, spin-polarised): 20 min on 16 vCPUs (AMD EPYC).", "UppASD, classical Heisenberg Monte Carlo temperature scan with the model's ground state and spin waves (4 spins and 244 couplings per cell, supercells of some thousands of spins): 43 s on 16 vCPUs (AMD EPYC).", "Together these used 5.7 vCPU-hours."]}}